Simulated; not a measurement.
{"formula": "Ni2TeSe", "space_group": "Amm2", "property": "relaxed structure and formation energy", "method": {"name": "r²SCAN", "program": "dft", "known_error": "On compounds other than oxides and halides in our tests, it missed measured formation enthalpies by 0.06 eV per atom and volumes by 1.6% on average. Its competing phases and elements may have used any of our builds. Put on one zero, their energies agreed within 0.13 meV per atom in nine of ten, but about one magnetic run in fifty ended in another state."}, "notes": ["A learned potential took the relaxation's first steps, and DFT finished it. No distortion of lower symmetry was looked for, except any that an order of spins or orbitals brings, so the crystal may be unstable against one.", "The values with spin–orbit coupling rest on a further run, with no atom moved. All the others leave it out.", "The hull is built from a list of measured and predicted phases of these elements, in the same method. Most of those were relaxed by a learned potential and then loosely by DFT, which in a few left the potential's cell as it was.", "In our tests the cohesive energies of 22 transition metals missed by 0.4 eV per atom on average, and a compound carries its elements' errors in proportion.", "The states at the Fermi level are averaged over about 0.1 eV.", "A label such as Ni1 counts that element's sites, in the structure's order.", "The formation energy is relative to ferromagnetic fcc Ni, trigonal Te and trigonal Se.", "Our list of phases has no other structure of this formula, so none was compared."], "structure": {"cell": {"a": 4.45, "b": 4.819, "c": 6.698}, "sites": [["Ni", "2a", 0, 0, 0], ["Ni", "2b", 0.5, 0, 0.2053], ["Te", "2a", 0, 0, 0.3773], ["Se", "2b", 0.5, 0, 0.8497]], "relaxed_in": "r²SCAN", "before_relaxation": {"source": "a calculated one from the Alexandria database", "space_group": "Amm2", "cell": {"a": 4.489, "b": 4.798, "c": 6.83}, "sites": [["Ni", "2a", 0, 0, 0], ["Ni", "2b", 0.5, 0, 0.1991], ["Te", "2a", 0, 0, 0.3715], ["Se", "2b", 0.5, 0, 0.8491]]}}, "values": {"formation_energy_eV_per_atom": -0.155, "energy_above_hull_meV_per_atom": 118, "cohesive_energy_eV_per_atom": 3.68, "band_gap_eV": 0.0, "states_at_fermi_level_per_eV_per_atom": 0.52, "unenhanced_sommerfeld_coefficient_mJ_per_K2_per_mol_of_atoms": 1.22, "density_g_per_cm3": 7.49, "volume_Å3_per_atom": 17.95, "magnetic_order": "none", "formation_energy_with_spin_orbit_eV_per_atom": -0.151, "band_gap_with_spin_orbit_eV": 0.0, "states_at_fermi_level_with_spin_orbit_per_eV_per_atom": 0.52, "dimensions_of_bonding": 3, "is_polar": true, "nearest_neighbours_Å": {"Ni–Se": 2.38, "Ni–Te": 2.51}, "neighbours": {"Ni1": "2 Se at 2.44 Å, 3 Te (1 at 2.53 and 2 at 2.55 Å) and 2 Ni at 2.62 Å", "Ni2": "3 Se (1 at 2.38 and 2 at 2.60 Å), 2 Te at 2.51 Å and 2 Ni at 2.62 Å", "Te": "5 Ni (2 at 2.51, 1 at 2.53 and 2 at 2.55 Å)", "Se": "5 Ni (1 at 2.38, 2 at 2.44 and 2 at 2.60 Å)"}, "lowest_mixture_of_other_formulas": [{"formula": "Ni3Te4", "space_group": "Fd-3m", "share_of_atoms": 0.438, "formation_energy_eV_per_atom": -0.221, "structure_is_by_analogy": true}, {"formula": "Ni3Se2", "space_group": "R32", "share_of_atoms": 0.312, "formation_energy_eV_per_atom": -0.289, "structure_is_from": "the Materials Project"}, {"formula": "NiSe", "space_group": "P6_3/mmc", "share_of_atoms": 0.25, "formation_energy_eV_per_atom": -0.348, "structure_is_from": "the Materials Project"}], "energy_above_that_mixture_meV_per_atom": 118}, "notes_on_the_results": {"notes": ["Through its 3 Te and 2 Se, Ni1 shares edges with 6 Ni, and corners with 8 Ni (Ni–Te/Se–Ni 109 to 142°). Through its 2 Te and 3 Se, Ni2 shares edges with 6 Ni, and corners with 8 Ni (Ni–Se/Te–Ni 112 to 136°).", "No lower state came from starting with parallel or opposed spins."]}, "run_times": {"relaxation_and_ground_state": ["The learned potential PET-OMat, first guess at the structure, which DFT may not use (4 atoms): 11 s on 4 vCPUs (AMD EPYC).", "r²SCAN single point, 12 runs: from 10 s (4 atoms, 504 k-points, light settings) to 42 s (8 atoms, 256 k-points, spin-polarised, light settings) on 4 vCPUs (Intel Xeon), summing to 4.3 min.", "r²SCAN relaxation (4 atoms, 576 k-points, 7 steps): 37 s on 4 vCPUs (Intel Xeon).", "r²SCAN relaxation (4 atoms, 3,072 k-points, 6 steps): 33 s on 16 vCPUs (Intel Xeon).", "r²SCAN single point with band energies (4 atoms, 576 k-points, bands at 479 k-points): 41 s on 4 vCPUs (Intel Xeon).", "r²SCAN single point with density of states (4 atoms, 2,160 k-points): 46 s on 4 vCPUs (Intel Xeon).", "r²SCAN+SOC single point with density of states (4 atoms, 2,160 k-points): 61 s on 16 vCPUs (Intel Xeon).", "Together these used 51 vCPU-minutes."]}}